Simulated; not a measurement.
{"property": "XPS core-level shifts at a defect", "host": "monoclinic HfO₂", "formula": "HfO2", "space_group": "P2_1/c", "defect": "La on a site of Hf next to a vacancy of O", "symbol": "La_Hf–v_O(-1)", "charge": -1, "series": ["Core-level shifts of the host's atoms around a guest on a site of Hf next to a vacancy of O in monoclinic HfO₂"], "method": "Every value is calculated by DFT, and not measured, in the plane-wave PAW program VASP 6.6.1. The cell has 144 sites, on a lattice from r²SCAN in our DFT code, with one mean-value k-point, a cutoff of 410 eV and the PAW files Hf_sv_GW, La and O. The start is the lowest state of this charge in an earlier search of many sites, shapes and spins, in r²SCAN and HSE06. Its relaxation is in the meta-GGA r²SCAN, as a closed shell. That state's bonds, charges and core levels are used to choose at most three atoms, within 5.5 Å of the defect. On that structure, r²SCAN, the screened hybrid HSE06 and the GGA PBEsol give each one's binding energy as the difference of two total energies (ΔSCF), without and with a whole core hole. Its electron leaves the cell, the valence electrons relax, and the atoms and the other core electrons are held. The hole has no spin, and there is no spin–orbit coupling. Such an energy holds a constant of the PAW file, so only its shift is given, from a reference in the same supercell. Our own code aligns each cell with the perfect one by its far atoms' core levels, and takes out the potential of a charged defect's images, as Kumagai and Oba's point charges (Phys. Rev. B 89, 195205) in the crystal's calculated static permittivity. Bader charges are from critic2, with the smooth valence density summed in the whole density's basins, so they can differ from all-electron ones. The warm-ups start from neutral atoms' density, which in a charged cell draws a harmless warning from VASP's mixer (BRMIX).", "definitions": "A positive shift is to a higher binding energy. It's that between two peaks of one sample, with one Fermi level, in the limit of few defects. A defect that moves the Fermi level also moves all the peaks together, which isn't counted. A charged defect's own potential is counted, with no screening by free carriers or by a nearby defect of the other sign. The initial-state part is from the Kohn–Sham core level in the ground state, and the screening part is the rest, which is negative where the electrons screen the hole better than at the reference. The final state is the one that an SCF with a closed shell reached, and there are no satellites, widths or intensities. Few atoms lie beside a dilute defect, so a shift doesn't show that its peak could be seen. A small v is a vacancy.", "lab_check": "This method missed its lab check, whose mark was a mean miss of 25%. On 36 shifts of a host's atom with one or two known bonds changed, r²SCAN's mean miss was 0.63 eV, or 56% of the measured shifts' mean size (59% in HSE06 and 52% in PBEsol). Of the 34 that were measured at 0.3 eV or more, it gave 33 the right sign and 1 almost no shift, but it gave the smaller shift of Si–H in silicon the wrong sign. All are lines of O, C, Si, Ge or As, so no metal's line was checked, and none was measured at a lone defect in a bulk crystal. They are of the same bond at a surface, at an interface or in a film, where its strain, screening and charge differ. Our shift was too large in 13 of the 14 where our defect was charged (mostly O–H), and too small in 15 of the 22 where it was neutral. On 6 shifts between two forms of a guest, mostly in heavily doped or implanted samples, r²SCAN's mean miss was 2.55 eV (89%), with every sign right. Most of that miss is from two shifts in SiO₂ between forms of opposite charge, which it made about 2.5 times too large.", "known_error": "In our tests in r²SCAN, a cell about twice as large moved 35 shifts at 16 charged defects by a mean 0.02 eV (1.5% of their mean size) and at most 0.08, and 12 shifts at 6 neutral ones by a mean 0.04 eV (6%) and at most 0.15, at a deep defect in silicon. A cutoff of 600 eV with harder PAW files for the light elements moved 20 shifts by a mean 0.01 eV (0.7%). Like atoms' core levels in the perfect cells differ by up to 0.04 eV, and mostly by under 0.01, so a shift of under 0.1 eV means little. Searching 61 defects again, with three times the random moves, found a lower state at 7 of their 183 stable charges (4%).", "notes": ["Any electrons in the empty site are counted in its neighbours' Bader charges, and can be shared out unevenly among like atoms, so only their sum is reliable.", "La's own line isn't given, as charge that falls into its 4f shell splits that line.", "In our tests on a few gas molecules, this PAW file for Hf, with its frozen core, made Hf 4f shifts from the HfO₂ molecule's line about 0.3 eV (19%) larger than all-electron ΔSCF's in PySCF."], "lines": [{"line": "O 1s", "atom": "O4", "which": "the O whose bonds the defect changes most, or one of several such, which is on or near a site of its own, 2.2 Å from the nearest part of the defect", "neighbours_in_r²SCAN": "2 Hf at 1.98 to 2.08 Å and 1 La at 2.24 Å", "Bader_charge_in_r²SCAN_e": -1.29, "against": "the line of O on the same kind of site in the perfect crystal", "shift_eV": {"r²SCAN": -0.61, "HSE06": -0.63, "PBEsol": -0.57}, "shift_from_the_mean_line_of_all_its_sites_eV": {"r²SCAN": -0.85, "HSE06": -0.89, "PBEsol": -0.81}, "agreement_between_methods": "The three methods agree on the sign. They span 0.06 eV, or 10% of their mean size.", "parts_in_r²SCAN_eV": {"initial_state": -0.58, "screening": -0.03}, "alignment_and_images_included_in_r²SCAN_eV": -0.13, "reference_sites_in_r²SCAN": [{"share": 0.5, "neighbours": "4 Hf at 2.14 to 2.25 Å", "Bader_charge_e": -1.35, "shift_from_the_mean_eV": 0.24}, {"is_this_atom's": true, "share": 0.5, "neighbours": "3 Hf at 2.04 to 2.14 Å", "Bader_charge_e": -1.29, "shift_from_the_mean_eV": -0.24}]}, {"line": "Hf 4f", "atom": "Hf2", "which": "the Hf whose bonds the defect changes most, or one of several such, which is on or near a site of its own, 2.0 Å from the nearest part of the defect", "neighbours_in_r²SCAN": "6 O at 2.08 to 2.34 Å", "Bader_charge_in_r²SCAN_e": 2.05, "against": "the line of Hf in the perfect crystal", "shift_eV": {"r²SCAN": -0.86, "HSE06": -0.9, "PBEsol": -0.68}, "agreement_between_methods": "The three methods agree on the sign. They span 0.22 eV, or 27% of their mean size.", "parts_in_r²SCAN_eV": {"initial_state": -0.38, "screening": -0.48}, "alignment_and_images_included_in_r²SCAN_eV": -0.13, "reference_sites_in_r²SCAN": [{"neighbours": "7 O at 2.04 to 2.25 Å", "Bader_charge_e": 2.65}]}, {"line": "Hf 4f", "atom": "Hf3", "which": "of the Hf at and around the defect, the one with the largest initial-state shift, which is on or near a site of its own, 2.2 Å from the nearest part of the defect", "neighbours_in_r²SCAN": "6 O at 2.03 to 2.28 Å", "Bader_charge_in_r²SCAN_e": 2.19, "against": "the line of Hf in the perfect crystal", "shift_eV": {"r²SCAN": -1.18, "HSE06": -1.22, "PBEsol": -1.03}, "agreement_between_methods": "The three methods agree on the sign. They span 0.19 eV, or 17% of their mean size.", "parts_in_r²SCAN_eV": {"initial_state": -0.69, "screening": -0.49}, "alignment_and_images_included_in_r²SCAN_eV": -0.13, "reference_sites_in_r²SCAN": [{"neighbours": "7 O at 2.04 to 2.25 Å", "Bader_charge_e": 2.65}]}], "structure_in_r²SCAN": {"shape": "One La lies 0.30 Å from a 7-fold site of Hf, with 7 O at 2.24 to 3.17 Å. A 3-fold site of O is empty, 1.78 Å from the La. The empty site of O is of kind 2 of 2, which has 3 Hf at 2.04 to 2.14 Å in the perfect crystal.", "largest_force_eV_per_Å": 0.03, "triplet_above_the_closed_shell_at_this_structure_and_k_point_eV": 0.83, "nearest_and_most_shifted_atoms": {"columns": "atom, x, y and z (Å from the defect's middle), Bader charge (e), and initial-state shift (eV; Hf 4f and O 1s) from its own site in the perfect crystal, or for one of the defect's own atoms from its reference", "rows": ["La1 0.754 0.443 0.176 +1.97 –", "Hf2 -1.937 -1.907 0.440 +2.05 -0.38", "Hf3 -1.552 0.178 -2.135 +2.19 -0.69", "O4 -0.236 2.339 0.852 -1.29 -0.58", "O5 1.795 -0.989 1.655 -1.34 -0.39", "O6 0.138 1.280 -1.947 -1.29 -0.49", "O7 2.171 -1.043 -1.141 -1.34 -0.32", "O8 2.150 1.729 1.844 -1.35 -0.47", "O9 -1.054 -1.142 2.239 -1.33 +0.09", "O10 2.589 1.781 -0.952 -1.35 -0.49", "O11 -3.111 -0.933 -1.127 -1.37 -0.05", "O12 -0.159 -2.942 0.729 -1.32 -0.05", "O13 -0.331 -1.333 -2.768 -1.32 -0.06", "O14 -2.592 1.787 -0.892 -1.37 -0.16", "O15 -3.475 -0.841 1.498 -1.36 -0.07", "Hf16 0.529 2.833 2.723 +2.64 -0.29", "O17 4.057 -1.265 2.422 -1.29 -0.37"]}, "primitive_cell_Å": ["5.1136 0.0000 -0.0068", "0.0000 5.1816 0.0000", "-0.8647 0.0000 5.2237"], "supercell_matrix": [[-1, 2, -1], [1, 2, 1], [2, -1, -1]], "nearest_image_Å": 12.4}, "run_times": ["r²SCAN relaxation in VASP, with core levels and a triplet's single point (143 atoms): 1,405 s on 16 vCPUs (AMD EPYC).", "r²SCAN relaxation of the perfect cell in VASP, with core levels and Bader charges (144 atoms): 341 s on 16 vCPUs (AMD EPYC).", "r²SCAN single point in VASP, and its Bader charges in critic2, 2 runs (143 to 144 atoms): 274 to 344 s each on 16 vCPUs (AMD EPYC).", "r²SCAN single points without a core hole and with each, in VASP, from a semilocal warm-up, 3 runs (143 to 144 atoms): 580 to 2,055 s each on 16 vCPUs (AMD EPYC).", "HSE06 single point without a core hole, in VASP, from a semilocal warm-up, 2 runs (143 to 144 atoms): 1,096 to 2,579 s each on 16 vCPUs (AMD EPYC, Intel Xeon).", "HSE06 single point with a core hole, in VASP, from a semilocal warm-up, 6 runs (143 to 144 atoms): 1,254 to 2,088 s each on 16 vCPUs (AMD EPYC, Intel Xeon).", "PBEsol single points without a core hole and with each, in VASP, from a semilocal warm-up, 3 runs (143 to 144 atoms): 370 to 912 s each on 16 vCPUs (AMD EPYC).", "PBEsol single point without a core hole, in VASP, from a semilocal warm-up (144 atoms): 222 s on 16 vCPUs (AMD EPYC)."]}